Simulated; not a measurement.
{"formula": "InAlN2", "space_group": "Pna2_1", "property": "spontaneous polarisation and its reversal", "method": {"name": "r²SCAN, by the Berry phase along a path from a relaxed non-polar structure, at 0 K", "program": "The DFT code, with our own scripts for that structure, the path, the branch and the barrier", "known_error": "In our tests on 22 ferroelectric phases, the polarisation at 0 K was typically 28% from the one measured at finite temperature and usually too high, by half or more in all five with barriers under 5 meV per atom. At worst it was 6.6 times the measured one in SrBi₂Ta₂O₉ and 3.5 times in Sn₂P₂S₆, or 1.9 and 2.3 times other published values, which we took up only after seeing those misses. No measurement tests the barrier or the field."}, "notes": ["The polarisation is the change from the reference, a non-polar structure halfway to the reversed crystal, on the one branch that the Berry phase follows over 7 points of a path from there to the crystal, which are interpolated and not relaxed. It is the charge that this route carries, and one that moves other atoms, or turns whole molecules, can give another size or the opposite sign.", "The reference was relaxed with its symmetry held, and is given with its own axes, origin and order of sites.", "The shifts of the crystal's sites run from the reference to the crystal, and are measured from the mean of the N atoms.", "The reference is the top of the path. Another route could be easier.", "The ideal field comes from the path's steepest slope of the energy against the polarisation, with the whole crystal turning over at once. Real crystals switch at far lower fields, by moving the walls between domains, if they don't break down first.", "The remaining notes are on the crystal's structure and ground state.", "The gap in r²SCAN is typically 20 to 30% too narrow, by our tests."], "values": {"spontaneous_polarisation_μC_per_cm2": 121, "switching_barrier_upper_bound_meV_per_atom": 222, "polar_well_depth_upper_bound_meV_per_atom": 222, "ideal_switching_field_upper_bound_MV_per_cm": 40.3, "its_components_along_the_axes_μC_per_cm2": {"c": 121}, "quanta_between_branches_μC_per_cm2": {"c": 42.2}, "shifts_along_the_polarisation_Å": {"In": 0.64, "Al": 0.66, "N1": -0.14, "N2": 0.14}, "reference_band_gap_eV": 1.36, "reference_energy_above_the_crystal_meV_per_atom": 222, "reference_structure": {"space_group": "Pnma", "cell": {"a": 5.986, "b": 4.687, "c": 7.04}, "sites": [["In", "4c", 0.0865, 0.25, 0.1213], ["Al", "4c", 0.0747, 0.25, 0.6261], ["N", "4c", 0.3959, 0.25, 0.6474], ["N", "4c", 0.4369, 0.25, 0.1081]]}}, "structure": {"cell": {"a": 5.715, "b": 6.646, "c": 5.359}, "sites": [["In", "4a", 0.0907, 0.1235, 0], ["Al", "4a", 0.0761, 0.6256, 0.0029], ["N", "4a", 0.0596, 0.6032, 0.3544], ["N", "4a", 0.1042, 0.147, 0.4061]], "relaxed_in": "r²SCAN", "starting_structure": "a calculated one from the Materials Project"}, "ground_state": {"method": "r²SCAN", "program": "dft", "energy_above_hull_meV_per_atom": 13, "magnetic_order": "none"}, "notes_on_the_results": {"notes": ["The path has a gap at every point that was calculated."]}, "run_times": {"this_property": ["r²SCAN relaxation, 2 runs (16 atoms, 48 k-points): 17 s (2 steps) and 82 s (11 steps) on 4 vCPUs (Intel Xeon).", "r²SCAN single point (16 atoms, 200 k-points): 10 s on 4 vCPUs (Intel Xeon).", "r²SCAN single point with band energies (16 atoms, 48 k-points, bands at 87 k-points): 4 s on 16 vCPUs (AMD EPYC).", "r²SCAN single point with band energies (16 atoms, 48 k-points, bands at 4 k-points): 7 s on 4 vCPUs (Intel Xeon).", "r²SCAN single point with Berry-phase polarisation, 7 runs (16 atoms, 210 k-points): 41 to 59 s each on 4 vCPUs (Intel Xeon), summing to 5.9 min.", "Together these used 32 vCPU-minutes."]}}